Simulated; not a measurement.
{"what": "Modifying a surface, as before an etch: OH replaced by Cl, on Si(100)-(2×1), with one OH and one H on each dimer, and every OH on the same side of the row", "coverage": "1 exchange in the cell, which is 0.8 per nm², or 1/8 for each (1×1) cell of the unreconstructed face", "series": "The coverage changes, through 1, 2, 3 and 4 in the cell.", "method": "Plane-wave PAW DFT in our DFT code, with a smooth cutoff centred on 570 eV, a Γ-centred 3×3 mesh, a dipole correction, and Gaussian smearing of 0.02 eV, extrapolated to zero. Slabs and gases were relaxed in r²SCAN+rVV10. RPBE, rev-vdW-DF2 and HSE06 are single points on the r²SCAN+rVV10 structures and lattice, and of those only rev-vdW-DF2 has dispersion. The cell keeps the untreated lattice, so a modified layer can be strained. Energies have no zero-point, thermal or spin–orbit terms, and none is a barrier. Each slab's energy had a search for lower electronic states, spin-polarised ones included (a lighter one in HSE06). Each gas is the lowest of a few shapes, in each functional's own lowest spin, which needn't be the measured ground state.", "starting_surface": "H₂₄O₄Si₅₆, over 118.2 Å². The slab was cut from the bulk crystal, with 7 atomic layers and an H-capped back. The lowest 2 layers and their H are held. The best arrangements from annealing with the learned potential PET-MAD-S were at most 0.01 eV lower in DFT.", "search": "Basin hopping with short anneals, on the learned potentials PET-MAD-XS and PET-MAD-S (1.6), which have no spin, tried 3,539 structures, with the added atoms on the surface, in its bonds and beneath it. The lowest structures on like materials and with other added elements were also tried here, first on a learned potential. The surface's own atoms could move, but none was added or lost beyond the exchange, which fixes only the net composition. A structure didn't count if a molecule had come off (but for a hydride that hydrogen bonds hold), if two like added atoms had bonded, if one lay among the held atoms, or if it stood over 6 Å above the starting top. Nor did one in which another OH had come apart, though that can be downhill by itself. DFT calculated 9 of them and relaxed 9, with PET-MAD-S choosing the optimiser's steps. The lowest in this cell needn't be the real surface's form, nor one that it can reach.", "known_errors": "This kind's check against measurements passed for structures, and missed for energies and levels. In r²SCAN+rVV10, 25 bond lengths of adatoms on metals, Si and Ge were off by a mean 1.3% (0.03 Å), and the commonest site was right in all 30 layers, though for I on Ni(100) the lowest structure was a rebuilt one, and not the measured overlayer. It overbound H, O, Cl and I on metals by a mean 12% of the bond to the free atom (0.41 eV in 14 cases, against a mark of 8%), and by 28% in the four with a halogen. On those 14, rev-vdW-DF2 erred by 12% and RPBE by 5%. They take the lowest calculated coverage, which can be below the measured one. In r²SCAN+rVV10, eight changes of a work function, ionisation energy or electron affinity were off by a mean 38% (0.51 eV, against a mark of 25%), and 11 of 12 measured signs were right. The largest error was 87% (2.6 eV), for O on diamond, where the search found a rebuilt layer that the real surface needn't have. No binding energy was checked on a semiconductor. Against nine measured enthalpies of reactions among main-group gases, the bare electronic energies were off by a mean 2% (0.16 eV) in r²SCAN+rVV10, 8% in RPBE, 5% in rev-vdW-DF2 and 2% in HSE06. Against four of tungsten's fluorides, which also lack spin–orbit coupling, r²SCAN+rVV10 overbound by a mean 7% (0.9 eV). Removal energies haven't been checked against measurements, and aren't etch rates. They can jump by several eV between coverages, with how well the hole heals. Of about 1,600 whose remaining atoms another calculation also reached, a fifth were over 10% lower with the rest in its lowest known form. RPBE's removal energies can be far below the others'. In one test each on Si, TiN and HfO₂, relaxing the slabs in RPBE at its own volume raised them by 1, 5 and 19% (up to 0.65 eV), which closed under a fifth of that difference. A second search, twice as hard and from another seed, ended over 0.05 eV a cell above or below the first in 3 of 78 plain overlayers, and in 33 of 76 rebuilt layers. Those 33 differed by a median 3% of the mean reaction energy (0.04 eV), and four by over 10%. On the same structures and one k-point, VASP differed from our DFT code by a mean 0.7% in both 173 reaction energies (0.01 eV) and 100 removal energies (0.03 eV).", "lowest_structure_in_r²SCAN+rVV10": "The added atoms lie on the surface, and break none of its back bonds.", "reaction_energies_eV (negative is downhill)": [{"reaction": "OH(surface) + HCl(g) → Cl(surface) + H₂O(g)", "mean_from_the_starting_surface": {"r²SCAN+rVV10": -0.2, "RPBE": -0.19, "rev-vdW-DF2": -0.21, "HSE06": -0.19}, "methods_on_its_sign": "they agree"}, {"reaction": "OH(surface) + 1/2 Cl₂(g) → Cl(surface) + 1/2 O₂(g) + 1/2 H₂(g)", "mean_from_the_starting_surface": {"r²SCAN+rVV10": 1.33, "RPBE": 1.27, "rev-vdW-DF2": 1.35, "HSE06": 1.45}, "methods_on_its_sign": "they agree"}], "taking_off_an_atom": {"about": "The energy to take one atom of the surface into the gas, alone or with ligands from within 5 Å. PET-MAD-S ranked up to 12 unlike atoms that have enough within that reach, mostly with only their own and the nearest others, and DFT relaxed what the easiest of those left behind. That had no further search, so each value is an upper bound on its reaction's energy in this cell. A lone atom was taken from a modified site. Bonds and moves are net changes, since a like atom can drop into the hole. Only these products were tried.", "from_this_surface": [{"leaves_as": "SiCl(g)", "its_unpaired_electrons_in_r²SCAN+rVV10": 1, "energy_eV": {"r²SCAN+rVV10": 6.2, "RPBE": 5.22, "rev-vdW-DF2": 5.74, "HSE06": 6.07}, "methods_on_the_sign": "they agree", "bonds_cut": {"Si–Si": 3}, "its_ligands": "It had 1 of its 1 ligand already. For this product no atom was tried with its neighbours' ligands, which could cost less.", "atoms_tried": 1, "largest_move_of_the_rest_Å": 1.16}], "from_the_starting_surface": [{"leaves_as": "SiH(g)", "its_unpaired_electrons_in_r²SCAN+rVV10": 1, "energy_eV": {"r²SCAN+rVV10": 6.89, "RPBE": 5.98, "rev-vdW-DF2": 6.42, "HSE06": 6.82}, "methods_on_the_sign": "they agree", "bonds_cut": {"Si–Si": 3}, "its_ligands": "It had 1 of its 1 ligand already. For this product no atom was tried with its neighbours' ligands, which could cost less.", "atoms_tried": 1, "largest_move_of_the_rest_Å": 0.81}]}, "the_modified_layer": {"about": "All in r²SCAN+rVV10, as means over each group. For the surface's own atoms, two numbers are the values before and after the modification. Bonds are judged by distance. A back bond joins two of the starting surface's atoms, other than H and terminal groups, and counts as broken once it's 25% longer or another atom has gone into it. ICOHP (more negative for a stronger covalent bond, and not a bond energy) and the bond order ICOBI come from our DFT code's own, still provisional projection, and compare only between bonds of the same elements. Bader's charges are left out where their basins are in doubt. Löwdin's depend on the projection, and show only trends.", "added_atoms": [{"atoms": "1 Cl, bonded to 1 Si", "height_over_those_Å": 1.96, "Bader_charge_e": -0.78, "Löwdin_charge_e": -0.26, "Cl–Si": {"length_Å": 2.094, "ICOHP_eV": -6.73, "ICOBI": 0.85}}], "lowest_and_highest_added_atom_over_the_starting_top_Å": [-0.1, -0.1], "mean_distance_to_the_nearest_like_added_atom_Å": {"Cl": 10.87}, "the_surface's_atoms": [{"atoms": "1 Si, bonded to 1 Cl of the added atoms", "rise_Å": -0.03, "Bader_charge_e": [0.89, 0.58], "change_of_Löwdin_charge_e": -0.28, "back_bonds_an_atom": {"before": 3.0, "kept": 3.0}, "kept_back_bonds": {"to": "Si", "length_Å": [2.38, 2.377], "ICOHP_eV": [-5.41, -5.35], "ICOBI": [0.886, 0.889]}}], "broken_back_bonds_in_the_cell": 0}, "levels_eV": {"about": "The edges are the highest filled and lowest empty levels on the mesh, from the vacuum over the top face. The whole slab's are often states of its untreated back, so the upper half's take only levels with a third or more of their weight above about the starting slab's middle, and can jump by 1 eV or more as a level crosses that share. They are a thin slab's, which may be surface states, and aren't the bulk's ionisation energy or electron affinity.", "edges": {"r²SCAN+rVV10": {"before": {"whole_slab": [-4.9, -3.56], "upper_half": [-4.9, -3.56]}, "after": {"whole_slab": [-5.28, -3.94], "upper_half": [-5.28, -3.94]}}, "HSE06": {"before": {"whole_slab": [-5.19, -3.41], "upper_half": [-5.19, -3.41]}, "after": {"whole_slab": [-5.57, -3.8], "upper_half": [-5.57, -3.8]}}}, "rise_of_the_vacuum_level_over_the_held_atoms'_potential": {"r²SCAN+rVV10": 0.39, "RPBE": 0.38, "rev-vdW-DF2": 0.37, "HSE06": 0.39}}, "other_structures": {"others_that_r²SCAN+rVV10_relaxed_to_within_0.01_to_0.2_eV_a_cell": 4}, "structure": {"about": "Relaxed in r²SCAN+rVV10, in Cartesian Å, and without its 56 deepest atoms.", "cell": [[10.872, 0.0, 0.0], [0.0, 10.872, 0.0], [0.0, 0.0, 30.0]], "added": ["Cl 5.36 8.06 12.87"], "others": ["H 3.19 5.82 13.01", "H 0.62 3.37 12.89", "H 8.62 4.81 12.69", "O 8.01 5.54 12.53", "O 2.63 5.27 12.45", "O 10.86 2.80 12.43", "H 2.57 0.17 12.36", "H 8.29 10.73 12.35", "H 10.75 8.27 12.34", "H 5.30 2.86 12.34", "Si 8.67 10.36 10.96", "Si 2.20 0.53 10.96", "Si 7.67 5.91 10.96", "Si 10.37 8.65 10.95", "Si 0.49 2.26 10.94", "Si 4.93 3.23 10.93", "Si 3.21 4.92 10.93", "Si 5.95 7.61 10.91", "Si 1.29 9.60 9.74", "Si 9.58 1.29 9.74", "Si 6.87 9.44 9.74", "Si 4.00 1.43 9.73", "Si 9.45 6.86 9.72", "Si 6.73 4.14 9.71", "Si 4.14 6.72 9.71", "Si 1.44 4.01 9.67"]}, "run_times": ["r²SCAN+rVV10 relaxation of the starting surface in our DFT code, with other functionals' single points (84 atoms): 298 s on 16 vCPUs (AMD EPYC).", "r²SCAN+rVV10 relaxations of a gas in our DFT code, with other functionals' single points, 7 runs (2 to 3 atoms): 29 to 800 s each on 8 vCPUs (AMD EPYC).", "r²SCAN+rVV10 relaxations with the treatment undone, in our DFT code (84 atoms): 620 s on 16 vCPUs (AMD EPYC).", "r²SCAN+rVV10 relaxations of the surfaces that products leave behind, in our DFT code, with other functionals' single points, 2 runs (81 to 82 atoms): 1,045 to 2,177 s each on 16 vCPUs (AMD EPYC).", "HSE06 single points in our DFT code, from r²SCAN+rVV10's states (84 atoms): 50 s on one H100.", "basin hopping on the learned potentials PET-MAD-XS and PET-MAD-S (1.6), 2 runs (83 atoms): 658 to 1,062 s each on 16 vCPUs (AMD EPYC, Intel Xeon).", "r²SCAN+rVV10 relaxations of a coverage's candidates in our DFT code, with other functionals' single points, 3 runs (83 atoms): 634 to 2,067 s each on 16 vCPUs (AMD EPYC, AMD EPYC 9755, Intel Xeon).", "relaxations with a learned potential, and not DFT, 2 runs (83 atoms): 1 s each on one shared H100.", "HSE06 single points in our DFT code, from r²SCAN+rVV10's states (83 atoms): 49 s on one H200."]}